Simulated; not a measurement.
{"formula": "Cd2(OH)3Cl", "space_group": "Pnma", "property": "dielectric response", "method": {"name": "r²SCAN perturbation theory, at 0 K", "program": "dft"}, "notes": ["Harmonic stretches of bonds to H lie several per cent above the real ones.", "Any group that turns in the real crystal, and would add to the static permittivity, is held here in one orientation.", "The indices and the reflectance, at normal incidence, hold well below the gap and above the vibrations, and the polarisability is by Clausius and Mossotti's relation. A single permittivity is a mean over directions, and the single index and the reflectance follow from the mean electronic permittivity. The principal indices are listed lowest first, and the birefringence is their spread.", "Tensors have x along a and y in the plane of a and b, and a Born tensor is that of the atom at its site's listed position, with a row for each direction of the field. An element's sites are numbered in the structure's order.", "The listed frequencies are harmonic, at Γ and transverse, with each degenerate set given once. Stability away from Γ wasn't calculated.", "The remaining notes are on the crystal's structure and ground state.", "The gap in r²SCAN is typically 20 to 30% too narrow, by our tests."], "structure": {"cell": {"a": 6.806, "b": 7.456, "c": 9.932}, "sites": [["Cd", "4a", 0, 0, 0], ["Cd", "4c", 0.1861, 0.25, 0.2632], ["O", "4c", 0.1803, 0.25, 0.0278], ["O", "8d", 0.061, 0.5526, 0.7812], ["H", "4c", 0.3092, 0.25, 0.9873], ["H", "8d", 0.079, 0.0487, 0.7219], ["Cl", "4c", 0.1908, 0.25, 0.5394]], "relaxed_in": "r²SCAN", "starting_structure": "a calculated one from the Materials Project"}, "values": {"static_permittivity": 6.41, "electronic_permittivity": 2.91, "ionic_permittivity": 3.5, "refractive_index": 1.71, "principal_refractive_indices": [1.697, 1.706, 1.712], "birefringence": 0.016, "reflectance_below_the_gap": 0.068, "electronic_polarisability_Å3_per_formula_unit": 11.7, "static_permittivity_tensor": [[6.52, 0, 0], [0, 6.62, 0], [0, 0, 6.08]], "electronic_permittivity_tensor": [[2.91, 0, 0], [0, 2.88, 0], [0, 0, 2.93]], "born_charges_e": [{"site": "Cd1", "mean": 2.25, "tensor": [[2.0, -0.08, -0.09], [-0.04, 2.52, 0.43], [-0.01, 0.39, 2.23]]}, {"site": "Cd2", "mean": 2.21, "tensor": [[2.47, 0, 0.35], [0, 1.91, 0], [0.37, 0, 2.26]]}, {"site": "O1", "mean": -1.43, "tensor": [[-1.34, 0, -0.05], [0, -1.59, 0], [-0.16, 0, -1.36]]}, {"site": "O2", "mean": -1.44, "tensor": [[-1.48, 0.01, 0.09], [-0.01, -1.35, 0.11], [0.09, 0.05, -1.5]]}, {"site": "H1", "mean": 0.36, "tensor": [[0.54, 0, -0.04], [0, 0.26, 0], [0.03, 0, 0.27]]}, {"site": "H2", "mean": 0.38, "tensor": [[0.29, 0.09, -0.12], [0.06, 0.39, -0.17], [-0.13, -0.2, 0.46]]}, {"site": "Cl", "mean": -1.26, "tensor": [[-1.28, 0, 0.12], [0, -1.17, 0], [0.12, 0, -1.32]]}], "infrared_active_frequencies_cm-1": [41, 41, 59, 60, 76, 83, 107, 110, 116, 122, 124, 128, 146, 152, 179, 198, 223, 268, 287, 308, 324, 326, 333, 344, 350, 374, 376, 378, 391, 393, 606, 623, 629, 660, 684, 720, 727, 748, 750, 3732, 3738, 3742, 3758, 3758], "permittivity_that_each_adds": [0.01, 0.06, 0.18, 0.03, 0.01, 0.04, 0.04, 0.46, 0.0, 0.6, 0.11, 0.17, 0.01, 0.35, 0.08, 0.01, 0.02, 0.26, 0.03, 0.25, 0.09, 0.21, 0.08, 0.04, 0.06, 0.05, 0.0, 0.01, 0.01, 0.01, 0.05, 0.0, 0.0, 0.07, 0.02, 0.0, 0.03, 0.03, 0.01, 0.0, 0.0, 0.0, 0.0, 0.0], "other_optical_frequencies_cm-1": [36, 38, 39, 72, 74, 80, 86, 97, 110, 111, 114, 116, 116, 124, 149, 154, 160, 221, 221, 241, 252, 259, 270, 276, 284, 293, 306, 314, 326, 333, 333, 347, 378, 382, 388, 389, 391, 392, 401, 599, 607, 629, 652, 657, 666, 680, 685, 693, 729, 737, 744, 756, 759, 764, 3731, 3731, 3733, 3737, 3741, 3757, 3757], "highest_polar_longitudinal_frequency_cm-1": 3765}, "ground_state": {"method": "r²SCAN", "program": "dft", "energy_above_hull_meV_per_atom": 0, "magnetic_order": "none"}, "notes_on_the_results": {"notes": ["Of the 3.50 that the ions add to the mean permittivity, 0.60 comes from the vibration at 122 cm⁻¹ (kinetic energy 78% Cl and 19% Cd), 0.46 from that at 110 cm⁻¹ (45% Cl, 42% Cd and 12% O) and 0.35 from that at 152 cm⁻¹ (83% Cl and 15% Cd). The lowest vibration that adds 0.1 or more is at 59 cm⁻¹ (94% Cd), and adds 0.18. The polar vibrations' mean frequency, weighted by what each adds and taken over inverse squares, is 132 cm⁻¹. That leaves out those under 59 cm⁻¹, which together add only 0.07.", "The lowest optical vibration's kinetic energy is 91% Cd, and the highest one's 94% H.", "The structure's symmetry forbids piezoelectricity."], "on_the_method": {"known_error": "In our tests against measurements, in r²SCAN, electronic permittivities of main-group and closed-shell compounds were typically 4% too high (65 crystals), and static ones under 20 were 4% off (85, mostly measured at room temperature), but no tested crystal was molecular or hydrogen-bonded."}}, "run_times": {"this_property": ["r²SCAN DFPT Γ-point phonons, permittivity and Born charges with their ground state (36 atoms, 36 k-points, further k-points of its own for the field's response): 4.2 min on 16 vCPUs (Intel Xeon)."]}}